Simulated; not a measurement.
{"formula": "BaSnS3", "space_group": "Pnma", "property": "point defect", "of": {"defect": "F on S's site", "site": ["S", "4c", 0.21, 0.25, 0.7903]}, "method": {"name": "r²SCAN+rVV10 supercell at one k-point, searched from several starting structures in PBEsol, corrected for its size, and set against HSE06's band edges", "program": "VASP 6.6.1, with our DFT code for the band edges and the permittivity, and pydefect 0.10.1 for the correction"}, "notes": ["Only the nearest neighbours are listed, so longer bonds may be left out.", "The remaining notes are on the crystal's structure and ground state.", "The gap in r²SCAN+rVV10 is typically 20 to 30% too narrow, by our tests."], "caution": "Some of these results are doubtful; see the notes after them.", "values": {"host_band_gap_eV": 1.69, "stable_charges": null, "transition_levels": [{"charges": "+1/0", "above_valence_band_eV": null, "below_conduction_band_eV": null}, {"charges": "0/-1", "above_valence_band_eV": null, "below_conduction_band_eV": null}], "formation_energy_with_fermi_level_at_valence_band_top_eV": {"+1": -0.14, "0": null, "-1": 2.95}, "formation_energy_with_fermi_level_in_mid_gap_eV": null, "growth_for_these_energies": {"favours_the_defect": "most", "chemical_potentials_from_elements_at_0_K_eV": {"F": -4.16, "S": -0.53}, "in_equilibrium_with": ["solid SnS from the Materials Project", "solid Ba₂SnS₃F₂ from the Materials Project"]}, "unpaired_electrons": {"+1": 0, "0": 1, "-1": 0}}, "structure": {"cell": {"a": 8.533, "b": 3.933, "c": 14.56}, "sites": [["Ba", "4c", 0.0775, 0.25, 0.174], ["Sn", "4c", 0.3322, 0.25, 0.9427], ["S", "4c", 0.21, 0.25, 0.7903], ["S", "4c", 0.3387, 0.25, 0.5025], ["S", "4c", 0.4719, 0.25, 0.1011]], "relaxed_in": "r²SCAN+rVV10", "starting_structure": "a calculated one from the Materials Project"}, "ground_state": {"method": "r²SCAN+rVV10", "program": "our DFT code", "energy_above_hull_meV_per_atom": 0, "magnetic_order": "none"}, "notes_on_the_results": {"notes": ["Charges from +1 to −1 were calculated, in a supercell of 80 atoms whose images lie 11.6 Å apart. There, at one mean-value k-point, away from Γ, VASP relaxed twelve defect structures with PBEsol, and then, with r²SCAN+rVV10, the best at each charge that the defect held. A relaxation stops, often at its first step in the second functional, once it is predicted to gain under 4 meV more in the first or 8 meV in the second, and that gain is counted. One that runs out of steps may have up to 50 meV left. The size correction (after Kumagai and Oba) uses a static permittivity of 12 to 20 by axis. Of three sites it is on the one that is lowest at a charge of +1, by 0.04 and 0.25 eV in PBEsol. Its other charges were started only there, and on another site its levels may differ.", "Aligned by the mean electrostatic potential, HSE06's valence-band top lies 0.37 eV below r²SCAN+rVV10's, and its conduction-band bottom 0.16 eV above r²SCAN+rVV10's, whose gap is 1.16 eV with the supercell's settings. These values leave out spin–orbit coupling, which hardly changes the ground state's gap. Unless it is said below, a deep level stays put while those edges move, so its depth changes by that edge's shift.", "At a charge of +1, it has 1 Sn at 2.15 Å and 2 Ba at 3.09 Å, where S had 1 Sn at 2.45 Å and 4 Ba at 3.18 Å (of which 2 Ba are now 3.43 Å away), and lies 0.4 Å off the site. At a charge of −1, it has 4 Ba at 2.77 to 3.21 Å, 1 Sn at 2.81 Å and 2 S at 3.36 Å, where S had 1 Sn at 2.45 Å and 4 Ba at 3.18 Å, and lies 0.5 Å off the site. At a charge of 0 the defect has the localised electron. 35% of its orbital is on one Sn, with 42% in all on four S nearby. The Sn's bond to F, of 2.15 Å, lengthens by 0.29 Å, and its 5 bonds to S, of 2.55 to 2.60 Å, lengthen by between 0.07 and 0.14 Å.", "The following capture's numbers are only for information, and aren't settled, since the energy of one of its two charges isn't. At a charge of 0 the defect can capture a hole from the valence-band top, which frees 1.47 eV. The atoms then move, by 3.2 amu^½ Å in mass-weighted distance, and give 0.70 eV to phonons, so the emission peaks at 0.77 eV. Of that relaxation, 0.12 eV is the correction for the cell's size, mostly for the ions' polarisation beyond it. The motion and its forces are only those within the cell. By the forces that set off that motion, the phonons' mean energy is 27 meV, and so the Huang–Rhys factor is 26. That makes the band 0.32 eV wide at half its height in the cold, and 0.47 eV at 300 K. The two states' parabolas cross 0.21 eV up, which is the classical barrier to capture without light. Any error in HSE06's gap passes into these energies.", "At a charge of 0 the electron is loosely trapped. In our tests such ones came out up to 1.1 eV deeper than in HSE06, so that charge's energy and levels aren't settled. That charge may be the lowest in mid-gap, so the energy there isn't settled.", "These numbers aren't settled, and are only for information. The charges that came out stable are +1, 0 and −1. With the Fermi level at the valence-band top, the formation energy came out at 1.33 eV at a charge of 0. A localised carrier's energy is from an orbital of the distorted cell without it, and moves with its band edge from r²SCAN to HSE06. Counted from the valence-band top, the runs put the level (+1/0) at 1.47 eV and the level (0/−1) at 1.61 eV. In mid-gap the formation energy came out at 0.70 eV.", "F₂ is taken as no richer than at 1000 K and 1 bar, and all else is at 0 K. With the Fermi level less than 0.14 eV above the valence-band top its energy is below zero, so it would form until it had pushed the Fermi level back."], "on_the_method": {"known_error": "Twenty donors' levels were 0.15 eV from measured ones on average, but the seven deeper than 0.1 eV were 0.4 off and the worst 1.4; formation energies were 0.5 eV off for Schottky and Frenkel pairs, nearly all in halides, and a like calculation of neutral oxygen vacancies was 0.8 eV off."}}, "run_times": {"this_property": ["Our DFT code, r²SCAN single point, 2 runs (20 atoms): 16 s (20 k-points) and 21 s (84 k-points) on 4 vCPUs (AMD EPYC).", "Our DFT code, r²SCAN single point with band energies, 2 runs (20 atoms, 20 k-points): 7 s (bands at 25 k-points) and 12 s (bands at 46 k-points) on 16 vCPUs (AMD EPYC).", "Our DFT code, r²SCAN single point with band energies (20 atoms, 20 k-points, bands at 7 k-points): 9 s on 4 vCPUs (AMD EPYC).", "Our DFT code, HSE06 single point with band energies (20 atoms, 32 k-points, bands at 4 k-points): 2.7 min on 32 vCPUs (AMD EPYC).", "Our DFT code, r²SCAN single point with band energies (20 atoms, 42 k-points, bands at 4 k-points): 19 s on 4 vCPUs (AMD EPYC).", "Our DFT code, r²SCAN DFPT Γ-point phonons, permittivity and Born charges with their ground state (20 atoms, 48 k-points, further k-points of its own for the field's response): 87 s on 16 vCPUs (AMD EPYC).", "pydefect, finite-size charge corrections, 14 runs: 2 to 3 s each on 4 vCPUs (AMD EPYC), summing to 32 s.", "Its runs, timed or not, include those on the perfect crystal, and any on an element, but not those behind its hull of competing phases."]}}